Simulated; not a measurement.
{"step": "Co(tmeda)Cl2* → Co(tmeda)Cl* + Cl*", "covered_by": "CH3*, 8 in the cell, or 5.4 a nm²", "abbreviations": {"tmeda": "tetramethylethylenediamine, C6H16N2"}, "face": "CoSi₂(111)", "about": "Part of a network of reactions for the thermal atomic layer deposition of CoSi2 on itself. The slab was cut from the crystal at rev-vdW-DF2's lattice (a = 5.349 Å), and is 10.7 Å thick, with its lowest 50% of atoms held and Si outermost. In rev-vdW-DF2 it had the lowest surface energy of 18 endings of 9 low-index faces that aren't polar, each in its smallest cell, at chemical potentials midway between those of the film's equilibria with its two neighbouring solids. In rev-vdW-DF2's tests of this slab with Cl, CO and an adatom, a finer k-mesh than the energies' moved an energy of adsorption by up to 0.02 eV (1.6%), a wider cell (where the site was the same) by 0.01 eV (1.2%), and more held layers by 0.09 eV (7.5%), where the percentages are of those energies' mean size.", "method": "Plane-wave PAW DFT in our DFT code. rev-vdW-DF2 made the structures and vibrations, from starts that learned potentials proposed, and r²SCAN+rVV10, optB88-vdW and RPBE are single points on those structures. optB88-vdW is close kin to rev-vdW-DF2, so their agreement shows little. RPBE has no dispersion, so it binds large fragments too weakly, to the slab and to each other. A star marks what is adsorbed. Energies are electronic, with no zero-point energy unless they say so. PET-MAD ran with D3 dispersion. The slab is Co48Si96, with its lowest 72 atoms held, in a cell of 1.49 nm² by 32.5 Å, with a dipole correction. Its k-mesh is 2×2 shifted for structures and 3×3 shifted for energies, which are extrapolated from a Gaussian smearing of 0.2 eV. Each energy had a search for lower electronic states. rev-vdW-DF2's also tested for a magnet, and the other methods have spin only where it found one. In a bond or a structure the slab's atoms are marked (s) and the layer's (l), and z is from the slab's highest atom under the layer alone. Atoms count as bonded within 1.22 times the sum of their covalent radii plus 0.1 Å, and hollows of different stacking aren't told apart. Wavenumbers are with the slab held still, so by the reduced mass the stretch of a bond to one of its atoms is too low, by up to about half where that atom is much the lighter. The layer is held still too, so the stretch of a heavy atom's bond to one of its light atoms can be several times too low. The layer's copies are spectators, and whatever the equation names is added to them. Every structure has that same count, which stay whole on the slab but are arranged anew, and its energy is taken against the layer alone, as its own search arranged it, which needn't be the lowest way. What is added can squeeze the spectators into the rest of a small cell, which can cost more than on a wide face at this coverage. Only a metal atom that is added, bare or in a complex, may bond to spectators, and not if one of its ligands is their like. Any other bond to one counts as another species, and so as another step. Whether such a layer would form, or last at a process's temperature, isn't tested here. Each reactant and product is at its lowest found, in a cell of its own with the whole layer. But Co(tmeda)Cl2* was sought by landing the free molecule, so a lower form may lie behind a barrier. A path may pass through such a form, and the values still count from the given one.", "the_layer_alone_in_rev-vdW-DF2": {"copies_by_their_bonds": {"C to 1 Si": 8}, "it_rebuilds_the_face": "It moves atoms of the slab by up to about 0.9 Å."}, "search": "The learned potential PET-MAD began 18 scans and 40 guesses with the bonds half made, tried tops in 64 further arrangements of the spectators, and refined the lowest. A further search put DFT's top on the clean face among the spectators. DFT tried only the lowest few paths, and a lower one may exist. Moves between sites, of the spectators too, are taken to be faster than the step.", "known_errors": ["Against 15 barriers of small molecules on Ru, Rh, Ir and NiAl, derived from measurements (three are those of functionals that match molecular beams, one of them RPBE), the mean absolute error was 0.41 eV (46% of the mean size) in rev-vdW-DF2, 0.50 (55%) in r²SCAN+rVV10, 0.35 (39%) in optB88-vdW and 0.16 (18%) in RPBE. On average rev-vdW-DF2 put the 7 from the gas 0.56 eV (77%) too low, the 5 splittings on the surface 0.29 eV (31%) too low and the 3 recombinations 0.28 eV (22%) too high. In rev-vdW-DF2, 29 differences between them of over 0.2 eV (0.87 on average) were 58% off, and 86% had the right sign. So rev-vdW-DF2 missed our pass mark (0.2 eV and 25%, with differences under 50% off and 85% right in sign). RPBE met it. Trends between faces are barely tested. No measured case had a halogen, a precursor or a large ligand, or was on Mo or a silicide.", "In all 26 whole reactions that were checked against tabulated enthalpies (of metal halides, carbonyls and RuO₄), all four methods put the way from the gaseous precursor to the film too far uphill, by a mean 1.6 to 1.9 eV a molecule (47% to 57% of the mean size). Their spread doesn't show this error, and how it's shared among the steps is unknown.", "That check is of clean faces. Among spectators only two values were checked, water's binding among O on Ru and CO's barrier to burning among O on Rh (with 0.44 of a layer, against the measured 0.5), and the mean absolute error was 0.18 eV (20% of the mean size) in rev-vdW-DF2, 0.33 (37%) in r²SCAN+rVV10, 0.18 (21%) in optB88-vdW and 0.27 (30%) in RPBE. These are too few for a pass.", "A lower arrangement may exist. A fragment that is no step's reactant has seldom had such a start.", "Of 161 random states and tops on covered faces, a search twice as long from another seed found one lower by over 0.1 eV for 29 (18%), by 1.12 eV at most, and only a higher one for 25. It found one for 1 of the 2 that had none.", "In 14 random cases with no spin in the narrower cells, VASP's r²SCAN+rVV10 gave the saddles' heights over their two ends within 0.008 eV of this program's on average (1.0% of their mean size), and 0.04 eV at worst."], "outcome": "The top is a saddle that was converged on DFT's forces, with a negative curvature along its mode. DFT relaxations from its two sides gave the structures before and after it. Those could stop at 0.05 eV/Å, so either may be a shelf and no true minimum.", "top_above_the_reactants_eV": {"covered": {"rev-vdW-DF2": 0.31, "r²SCAN+rVV10": 0.38, "optB88-vdW": 0.34, "RPBE": 0.08, "range": "0.30 eV, 108% of their mean size (0.07 eV without RPBE)"}}, "top_above_the_free_molecule_eV": {"covered": {"rev-vdW-DF2": -2.08, "r²SCAN+rVV10": -1.69, "optB88-vdW": -2.22, "RPBE": -0.01, "range": "2.21 eV, 147% of their mean size (0.53 eV without RPBE)", "signs": "too near zero to tell"}, "clean": {"rev-vdW-DF2": -2.26, "r²SCAN+rVV10": -2.23, "optB88-vdW": -2.25, "RPBE": -0.23}}, "rise_of_the_top_from_the_clean_face_eV": {"rev-vdW-DF2": 0.18, "r²SCAN+rVV10": 0.53, "optB88-vdW": 0.04, "RPBE": 0.22, "range": "0.49 eV, 202% of their mean size (0.49 eV without RPBE)", "signs": "agree"}, "rates": {"about": "By transition-state theory, at kT/h over the highest in free energy of the top and the two sides, with no tunnelling, diffusion or count of equivalent paths. Where two fragments meet, a constant is per site, and is to be multiplied by both coverages. The adsorbate's atoms vibrate harmonically on a rigid slab, with imaginary modes and those under 50 cm⁻¹ raised to that, which understates the entropy of what is loosely bound. They leave out the layer's own vibrations and the entropy of its arrangements. The products apart have no energy here, so no rise to them is counted.", "°C": [200, 300, 400], "forward": {"rev-vdW-DF2_zero_point_change_to_the_top_eV": 0.0, "rev-vdW-DF2_prefactor_over_the_top_at_300_°C_per_s": "2.6e+12", "log10_rate_constant_per_s": {"rev-vdW-DF2": [9.1, 9.7, 10.1], "r²SCAN+rVV10": [8.4, 9.1, 9.6], "optB88-vdW": [8.8, 9.4, 9.9], "RPBE": [11.6, 11.8, 11.9], "range": [3.2, 2.7, 2.3], "range_without_RPBE": [0.7, 0.6, 0.5]}}, "from_the_gas": {"about": "Of an ideal gas that is trapped at every collision, and then either leaves or takes this step, on 15 sites a nm². It assumes a free way to where the path begins, which may be a ready hole in the layer, so the real chance may be orders of magnitude lower.", "collisions_per_site_and_s_at_10_Pa": [5100.0, 4700.0, 4300.0], "log10_chance_per_collision_if_the_way_in_is_free": {"rev-vdW-DF2": [0.0, 0.0, 0.0], "r²SCAN+rVV10": [0.0, 0.0, 0.0], "optB88-vdW": [0.0, 0.0, 0.0], "RPBE": [-7.0, -6.8, -6.7], "range": [7.0, 6.8, 6.7], "range_without_RPBE": [0.0, 0.0, 0.0]}}}, "in_rev-vdW-DF2": {"apart": {"Co(tmeda)Cl2*": "Co to 1 Co and 2 Si; Cl to 1 Si (×2)"}, "along_the_path": {"before": {"eV_against_the_top_on_the_structures_mesh": -0.04, "parting_Co1–Cl27_Å": 2.62, "bonded": "Co to 1 Co and 2 Si; Cl to 1 Si (×2)"}, "top": {"eV_against_the_top_on_the_structures_mesh": 0.0, "parting_Co1–Cl27_Å": 3.59, "bonded": "Co to 1 Co and 3 Si; Cl to 1 Si (×2)"}, "after": {"eV_against_the_top_on_the_structures_mesh": -0.45, "parting_Co1–Cl27_Å": 4.58, "bonded": "Co to 2 Co and 4 Si; Cl to 1 Si (×2)"}}, "at_the_top": {"bonds_to_the_slab_Å": {"Co1–Si(s)": [2.21, 2.48, 2.85], "Co1–Co(s)": [2.56], "Cl26–Si(s)": [2.22], "Cl27–Si(s)": [2.15]}, "own_bonds_Å": {"C2–N6": 1.46, "N6–C7": 1.46, "N6–C11": 1.46, "C11–C14": 1.52, "Co1–N17": 2.12, "C14–N17": 1.5, "N17–C18": 1.48, "N17–C22": 1.48, "Co1–Cl26": 2.4}, "bader_charge_e": -1.05, "bader_charges_e": {"Co1": 0.29, "C2": 0.34, "N6": -0.95, "C7": 0.34, "C11": 0.33, "C14": 0.29, "N17": -0.93, "C18": 0.28, "C22": 0.3, "Cl26": -0.68, "Cl27": -0.75}, "work_function_eV": {"the_layer_alone": 4.21, "with_it": 3.81}, "moment_of_the_cell_μB": 1.13, "wavenumbers_cm-1": "28i 31 52 63 78 85 91 102 107 116 144 146 173 195 219 239 244 255 264 271 276 301 334 336 357 384 429 464 490 527 797 819 867 957 1000 1020 1032 1051 1062 1083 1089 1122 1143 1160 1195 1219 1257 1267 1300 1322 1377 1385 1393 1409 1420 1424 1431 1431 1435 1440 1444 1446 1451 1457 1458 2784 2797 2813 2883 2885 2892 2974 2979 2994 3005 3011 3020 3022 3023 3058 3063", "to_the_nearest_spectators_Å": ["H25–H(l) 2.07", "H24–H(l) 2.22", "H25–H(l) 2.45"], "structure_Å": "Co1 0.00 0.00 1.31; C2 -2.77 -1.85 5.56; H3 -3.40 -1.06 6.02; H4 -3.13 -2.02 4.53; H5 -2.91 -2.78 6.13; N6 -1.36 -1.50 5.53; C7 -0.84 -1.34 6.88; H8 -1.02 -2.26 7.46; H9 -1.32 -0.49 7.42; H10 0.25 -1.17 6.86; C11 -1.14 -0.31 4.71; H12 -1.67 -0.45 3.76; H13 -1.57 0.60 5.20; C14 0.34 -0.11 4.41; H15 0.86 0.38 5.26; H16 0.80 -1.10 4.26; N17 0.62 0.72 3.20; C18 2.10 0.80 3.10; H19 2.51 -0.22 3.02; H20 2.53 1.29 3.99; H21 2.37 1.36 2.20; C22 0.07 2.08 3.43; H23 0.46 2.50 4.38; H24 -1.02 2.03 3.47; H25 0.36 2.73 2.60; Cl26 -0.20 -2.23 2.16; Cl27 -3.50 -0.08 2.09; Si(s) 0.93 -0.15 -1.38; Co(s) -1.24 -0.19 -0.92; Si(s) -0.13 -2.07 -0.06; Si(s) -0.17 1.76 -0.02; Si(s) -3.45 -0.15 -0.06; H(l) 2.21 3.61 2.31; H(l) -2.71 2.76 2.24; H(l) 0.77 5.13 2.33"}}, "doubts": ["The barrier to getting through the layer from the gas has no estimate here, and may be what limits this step.", "Some of these results are doubtful; see the notes after them."], "notes_on_the_results": {"doubts": ["Co(tmeda)Cl2*, with the layer, moves an atom of the slab by about 0.98 Å, so it doesn't simply lie on the face as that was cut.", "The top, with the layer, moves an atom of the slab by about 0.96 Å, so it doesn't simply lie on the face as that was cut."]}, "run_times": ["a search for a fragment's layers with the learned potential PET-MAD (224 atoms): 6,232 s on 16 vCPUs (AMD EPYC).", "anneals by molecular dynamics, and relaxations with a learned potential, and not DFT (176 atoms): 115 s on one shared H100.", "relaxations with a learned potential, and not DFT (176 atoms): 1 s on one shared H100.", "rev-vdW-DF2 relaxation of a slab in our DFT code, 4 runs (176 atoms): 101 to 606 s each on 16 vCPUs (AMD EPYC, Intel Xeon).", "rev-vdW-DF2 single point on a slab in our DFT code, with a search for lower electronic states, 3 runs (176 atoms): 130 to 895 s each on 16 vCPUs (AMD EPYC, Intel Xeon).", "a search for a fragment's poses with the learned potential PET-MAD (171 atoms): 2,163 s on 16 vCPUs (Intel Xeon).", "a search for a step's saddles with the learned potential PET-MAD, 3 runs (171 to 203 atoms): 1,279 to 4,738 s each on 16 vCPUs (AMD EPYC).", "a search for a fragment's poses among spectators with the learned potential PET-MAD (203 atoms): 4,209 s on 16 vCPUs (Intel Xeon).", "rev-vdW-DF2 search for a saddle and its ends in our DFT code, with the learned potential PET-MAD choosing the steps, 2 runs (203 atoms): 2,390 to 4,305 s each on 16 vCPUs (AMD EPYC, Intel Xeon).", "r²SCAN+rVV10 single point on a slab in our DFT code, with a search for lower electronic states (176 atoms): 363 s on 16 vCPUs (AMD EPYC).", "optB88-vdW single point on a slab in our DFT code, with a search for lower electronic states (176 atoms): 151 s on 16 vCPUs (Intel Xeon).", "RPBE single point on a slab in our DFT code, with a search for lower electronic states (176 atoms): 76 s on 16 vCPUs (AMD EPYC).", "rev-vdW-DF2 single point on a slab in our DFT code, with a search for lower electronic states (203 atoms): 478 s on 32 vCPUs (AMD EPYC).", "r²SCAN+rVV10 single point on a slab in our DFT code, with a search for lower electronic states (203 atoms): 1,982 s on 32 vCPUs (Intel Xeon).", "optB88-vdW single point on a slab in our DFT code, with a search for lower electronic states (203 atoms): 418 s on 32 vCPUs (AMD EPYC).", "RPBE single point on a slab in our DFT code, with a search for lower electronic states (203 atoms): 422 s on 32 vCPUs (AMD EPYC).", "rev-vdW-DF2 force constants of an adsorbate by finite differences in our DFT code, 5 runs (203 atoms): 1,872 to 5,574 s each on 16 vCPUs (AMD EPYC, Intel Xeon)."]}